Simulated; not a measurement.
{"material": "amorphous Ta₇₀Hf₂₂Nb₈ oxide", "family": "optical oxide films and glasses", "design": {"base": "Ta", "second": "Hf", "second_percent": 22, "third": "Nb", "third_percent": 8, "fourth": null, "fourth_percent": 0}, "nominal_atomic_percent": {"Hf": 6.49, "Nb": 2.36, "O": 70.5, "Ta": 20.65}, "method": "One cell of this glass, which learned potentials quenched from the melt and DFT then relaxed. One cell's values scatter about the glass's. Springs kept the hot anions from pairing. So fast a quench leaves more disorder than a real glass has, and the composition may really crystallise or unmix. VASP then calculated the cells in r²SCAN+rVV10 at one k-point, without spin. A cell counts as relaxed if no force is over 0.15 eV/Å. A learned potential proposes how the ions follow a strain or a field, and directions in which it slides are pinned. That can leave one cell's modulus a fifth too high. The moduli are Voigt's averages, an upper bound. Neighbours are counted within 1.32 times the cation's usual distance to its three nearest anions, and their means are over the cations. The mean bond length averages each kind of bond's median. The formation energy is from the elements' crystals and molecules, whose runs had their own cutoff and k-meshes, with no correction. The electrons' responses are plain r²SCAN's. The spectrum is of independent electrons on a finer mesh, with the empty bands raised by HSE06's shift. Tauc's line is fitted where α is 30,000 to 200,000 per cm, and no gap is given where it ends well below the cells' lowest transitions. The index is at 633 nm, from ε∞ in a finite field, with that spectrum's dispersion.", "check_against_measurements": {"summary": "Against measurements on dense films and bulk glasses of oxides and oxynitrides, this method's mean error, and its root-mean-square error in a change, were: density 1% low and 5% (45 cases); Young's modulus 18% low and 21% (29 cases); index 1% high and 3% (34 cases); dielectric constant κ 3% low and 37% (76 cases); Tauc gap 13% low and 23% (31 cases, and 1 with no value). Over amorphous materials of all sorts, they were 1% high and 2% for 50 bond lengths, and 1% high and 13% for 53 coordination numbers. No formation energy or thermal conductivity was compared.", "properties": {"density": {"bar": "met", "least_change_taken_as_resolved": "12%"}, "Young's modulus": {"bar": "missed, with an error in a change of 21% (23% among films), against a bar of 11% and 64% for predicting no change", "least_change_taken_as_resolved": "26%"}, "refractive index": {"bar": "missed, with an error in a change of 4.1% among films, against a bar of 3.5% and 19% for predicting no change", "least_change_taken_as_resolved": "7%"}, "dielectric constant κ": {"bar": "missed, with an error in a change of 37% (45% among films), against a bar of 15% and 90% for predicting no change", "least_change_taken_as_resolved": "57%"}, "Tauc gap": {"bar": "missed, with an error in a change of 23%, against a bar of 9% and 39% for predicting no change", "least_change_taken_as_resolved": "26%"}, "mean bond length": {"bar": "missed, with an error in a change of 2.7% among films, against a bar of 2% and 22% for predicting no change", "least_change_taken_as_resolved": "4%"}, "mean coordination number": {"bar": "missed, with an error in a change of 13% (15% among films), against a bar of 10% and 69% for predicting no change", "least_change_taken_as_resolved": "17%"}}}, "atoms_in_the_cell": {"Hf": 7, "Nb": 2, "O": 69, "Ta": 20}, "density_g_per_cm3": 7.598, "youngs_modulus_gpa": 94.89, "mean_coordination": 5.724, "mean_bond_length_angstrom": 1.996, "formation_energy_ev_per_atom": -3.141, "static_dielectric_constant": 17.184, "refractive_index": 2.094, "tauc_gap_ev": 4.453, "bulk_modulus_gpa": 78.016, "shear_modulus_gpa": 36.572, "electronic_dielectric_constant": 4.212, "hse06_gap_between_levels_at_gamma_ev": 4.235, "failures": [], "structure_from_the_learned_potential": {"cubic_cell_side_angstrom": 11.056, "positions_angstrom": {"Hf": [[0.547, 5.211, 5.218], [0.644, 8.371, 4.814], [2.908, 3.055, 5.435], [8.602, 3.429, 3.526], [10.669, 7.292, 1.886], [8.814, 4.477, 6.588], [0.18, 3.561, 8.57]], "Nb": [[5.707, 0.984, 3.212], [5.486, 2.987, 0.154]], "O": [[5.343, 6.964, 3.647], [6.824, 10.722, 3.697], [10.183, 8.685, 0.422], [9.043, 6.321, 1.056], [5.213, 4.342, 9.811], [7.899, 9.554, 1.572], [10.326, 4.377, 10.23], [1.485, 7.823, 1.442], [3.488, 3.713, 0.415], [10.601, 5.024, 7.199], [1.106, 2.695, 1.32], [3.528, 7.991, 6.751], [5.772, 4.048, 1.716], [5.983, 7.626, 8.631], [8.511, 0.844, 10.423], [0.647, 3.05, 6.219], [10.383, 2.161, 3.356], [9.715, 4.67, 4.662], [9.064, 3.244, 8.276], [10.937, 0.238, 0.125], [10.32, 8.891, 6.112], [0.493, 1.667, 9.031], [10.384, 8.962, 3.198], [9.001, 2.579, 5.601], [5.417, 10.558, 7.378], [3.784, 2.139, 6.992], [5.9, 7.505, 5.964], [1.692, 4.122, 3.814], [10.542, 10.054, 8.893], [8.438, 0.624, 7.68], [6.879, 4.81, 7.294], [1.789, 9.994, 5.001], [7.546, 5.645, 9.885], [9.421, 0.271, 1.976], [2.752, 0.13, 8.506], [1.675, 9.146, 9.958], [1.704, 1.512, 4.654], [1.013, 6.973, 6.302], [10.943, 0.446, 6.661], [4.176, 1.487, 4.342], [6.198, 1.934, 8.412], [4.18, 5.614, 8.092], [7.825, 9.444, 9.917], [7.168, 5.117, 3.944], [4.495, 4.092, 4.597], [8.491, 6.446, 6.131], [4.129, 6.676, 10.585], [3.793, 9.127, 0.487], [0.205, 5.274, 1.877], [2.416, 0.383, 0.032], [9.417, 0.064, 4.681], [7.29, 3.173, 10.626], [2.665, 7.58, 4.276], [2.026, 4.146, 8.871], [7.983, 8.309, 3.998], [7.917, 9.242, 7.288], [5.32, 10.442, 9.851], [4.415, 1.654, 10.159], [4.317, 9.907, 4.538], [3.99, 11.047, 2.312], [6.862, 2.365, 3.57], [8.812, 3.647, 1.619], [5.704, 1.244, 1.217], [2.454, 4.922, 6.209], [0.091, 6.687, 3.885], [1.951, 5.66, 0.22], [3.468, 5.387, 2.416], [1.346, 0.008, 2.581], [2.067, 6.783, 9.111]], "Ta": [[2.581, 6.516, 7.355], [7.26, 6.874, 4.866], [2.774, 0.056, 3.927], [4.186, 10.964, 0.33], [10.674, 1.659, 5.293], [4.5, 0.92, 8.24], [6.528, 9.385, 8.557], [1.175, 11.008, 9.59], [8.777, 4.785, 0.092], [0.152, 1.138, 1.784], [6.091, 5.712, 8.675], [9.647, 10.165, 7.278], [4.261, 8.122, 4.943], [3.279, 5.009, 10.028], [1.801, 4.438, 1.832], [7.968, 1.851, 8.976], [2.522, 7.796, 10.943], [8.721, 10.002, 3.341], [9.048, 10.12, 0.202], [5.096, 5.084, 3.193]]}}, "structure_relaxed_by_dft": {"cubic_cell_side_angstrom": 11.041, "positions_angstrom": {"Hf": [[0.544, 5.211, 5.213], [0.671, 8.37, 4.784], [2.908, 3.052, 5.433], [8.586, 3.415, 3.519], [10.639, 7.273, 1.889], [8.789, 4.486, 6.569], [0.17, 3.566, 8.544]], "Nb": [[5.692, 0.936, 3.232], [5.476, 2.973, 0.163]], "O": [[5.344, 6.94, 3.68], [6.846, 10.678, 3.731], [10.123, 8.62, 0.399], [8.984, 6.263, 1.14], [5.196, 4.309, 9.788], [7.859, 9.557, 1.566], [10.326, 4.409, 10.214], [1.472, 7.81, 1.446], [3.496, 3.696, 0.433], [10.581, 5.036, 7.172], [1.12, 2.683, 1.33], [3.535, 7.991, 6.738], [5.787, 4.038, 1.714], [5.977, 7.626, 8.608], [8.512, 0.851, 10.417], [0.636, 3.054, 6.249], [10.374, 2.135, 3.359], [9.706, 4.664, 4.637], [9.047, 3.258, 8.255], [10.904, 0.18, 0.129], [10.34, 8.848, 6.109], [0.483, 1.682, 9.055], [10.419, 8.976, 3.185], [8.973, 2.589, 5.592], [5.388, 10.561, 7.317], [3.76, 2.147, 7.004], [5.946, 7.65, 5.932], [1.691, 4.103, 3.817], [10.494, 10.051, 8.859], [8.421, 0.634, 7.661], [6.861, 4.835, 7.297], [1.815, 9.996, 5.05], [7.525, 5.63, 9.917], [9.403, 0.258, 1.985], [2.725, 0.11, 8.487], [1.641, 9.117, 9.966], [1.68, 1.53, 4.663], [1.042, 6.97, 6.265], [10.959, 0.456, 6.666], [4.15, 1.509, 4.327], [6.179, 1.92, 8.449], [4.18, 5.605, 8.08], [7.799, 9.451, 9.868], [7.166, 5.081, 3.966], [4.501, 4.079, 4.606], [8.487, 6.458, 6.124], [4.161, 6.659, 10.551], [3.793, 9.108, 0.495], [0.214, 5.268, 1.861], [2.378, 0.358, 0.037], [9.406, 0.035, 4.731], [7.29, 3.165, 10.624], [2.686, 7.59, 4.248], [2.014, 4.172, 8.839], [8.055, 8.229, 3.911], [7.897, 9.245, 7.219], [5.276, 10.433, 9.789], [4.37, 1.642, 10.163], [4.341, 9.955, 4.486], [3.949, 0.036, 2.298], [6.843, 2.325, 3.555], [8.846, 3.552, 1.602], [5.696, 1.237, 1.226], [2.45, 4.912, 6.199], [0.096, 6.677, 3.872], [1.977, 5.658, 0.234], [3.474, 5.373, 2.427], [1.315, 11.037, 2.592], [2.085, 6.787, 9.108]], "Ta": [[2.587, 6.504, 7.339], [7.259, 6.878, 4.85], [2.745, 0.08, 3.926], [4.162, 10.955, 0.325], [10.665, 1.672, 5.296], [4.476, 0.908, 8.238], [6.509, 9.391, 8.496], [1.143, 10.976, 9.563], [8.771, 4.751, 0.113], [0.141, 1.135, 1.767], [6.082, 5.718, 8.699], [9.629, 10.156, 7.21], [4.274, 8.167, 4.938], [3.282, 5.004, 10.004], [1.813, 4.427, 1.839], [7.962, 1.857, 8.97], [2.524, 7.777, 10.937], [8.721, 9.984, 3.33], [9.023, 10.089, 0.184], [5.107, 5.067, 3.204]]}}, "run_times": ["melt and quench on the learned potential PET-MAD-S 1.6 (with VASP's single points, to correct its pressure), 6 runs (98 to 102 atoms): 5,066 to 7,102 s each on 4 vCPUs (AMD EPYC).", "r²SCAN+rVV10 relaxation in VASP, 6 runs (98 to 102 atoms): 432 to 2,226 s each on 16 vCPUs (AMD EPYC, Intel Xeon).", "r²SCAN response to a field in VASP, 4 runs (98 to 102 atoms): 1,561 to 3,405 s each on 16 vCPUs (AMD EPYC, Intel Xeon).", "r²SCAN response to a field in VASP (again, by damped steps, as the Born charges had missed their sum rule) (98 atoms): 2,816 s on 16 vCPUs (Intel Xeon).", "r²SCAN+rVV10 force constants in VASP, 4 runs (98 to 102 atoms): 712 to 918 s each on 16 vCPUs (AMD EPYC, Intel Xeon).", "r²SCAN+rVV10 elastic constants in VASP, 6 runs (98 to 102 atoms): 913 to 2,507 s each on 16 vCPUs (AMD EPYC, Intel Xeon).", "HSE06 levels in VASP, 4 runs (98 to 102 atoms): 233 to 350 s each on 16 vCPUs (Intel Xeon).", "r²SCAN optical spectrum in VASP, 4 runs (98 to 102 atoms): 482 to 874 s each on 16 vCPUs (AMD EPYC, Intel Xeon)."]}